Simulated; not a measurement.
{"formula": "LaNi4Zn2", "space_group": "I4/mmm", "property": "orbital make-up of the electronic states", "method": {"name": "r²SCAN, with Löwdin's projections of the states", "program": "our DFT code", "known_error": "In our tests on 61 crystals, our DFT code and VASP agreed within 0.05 eV on a centre and 1 point on a share nine times in ten, but another choice of orbitals often changes a share by 10 to 60% of itself, and typically moves a centre by 0.1 eV, or by 0.3 for an early metal's d and 0.7 for a metal's p."}, "notes": ["Our DFT code projects the states on free atoms' orbitals, made orthogonal by Löwdin's method, and our own script averages over energy, so counts and shares are approximate.", "A shell's centre is the mean energy of the middle 80% of its filled states, over all its element's atoms, and its marks are the means around their 10% and 90% points. Its count includes its share of the bonds, so a formally empty shell has one too.", "In our tests against measurement (in arXiv:1505.05245 and arXiv:2007.11150), r²SCAN put the d states of Zn and Cd 1.6 to 3.2 eV too high.", "Energies are from the Fermi level, and states are counted down to −12 eV, or −17 for La 5d and Zn 3d. A shell may have gaps between its marks, so its centre is a mean and needn't be a level. Weight in a distant band can pull a mark far out, and the centre too.", "Densities of states are of both spins, and are converged to about 5%, except beside narrow peaks and in dips. Those at the Fermi level are averaged over about 0.1 eV, so beside a steep edge they take in its tail.", "The rest of the states lies in shells that aren't named, such as most elements' outer s, or in no orbital, as between the atoms. Most metals' empty p shells aren't projected on, so their neighbours' counts and shares take in part of that weight.", "The d shell of La is wide enough to take in part of the neighbours' states, so its weight in the filled states and at the Fermi level can be too high.", "The f shell of La is empty in the free atom, so its count is mixed in from other states, and its weight in the filled states and at the Fermi level depends much on the projection."], "values": {"filled_shells": {"La 5d": {"electrons_per_atom": 2.8, "centre_eV": -2.87, "lower_mark_eV": -5.8, "upper_mark_eV": -0.8}, "La 4f": {"electrons_per_atom": 0.3, "centre_eV": -1.63, "lower_mark_eV": -3.4, "upper_mark_eV": -0.4}, "Ni 3d": {"electrons_per_atom": 9.0, "centre_eV": -1.54, "lower_mark_eV": -2.8, "upper_mark_eV": -0.5}, "Zn 3d": {"electrons_per_atom": 9.9, "centre_eV": -7.19, "lower_mark_eV": -7.6, "upper_mark_eV": -6.8}}, "states_at_the_fermi_level_per_eV_per_atom": 0.62, "mean_states_per_eV_per_atom_in_ranges_from_the_fermi_level": {"−1.5 to 0 eV": 1.78, "−0.3 to 0 eV": 0.78, "0 to 0.3 eV": 0.54, "0 to 1.5 eV": 0.46}, "shares_at_the_fermi_level_percent": {"Ni 3d": 64, "La 5d": 9, "La 4f": 2, "Zn 3d": 1, "the rest": 24}, "states_at_the_fermi_level_per_eV_per_atom_of_its_element": {"La 5d": 0.41, "La 4f": 0.068, "Ni 3d": 0.7, "Zn 3d": 0.015}}, "structure": {"cell": {"a": 6.249, "c": 5.07}, "sites": [["La", "2a", 0, 0, 0], ["Ni", "8h", 0.3079, 0.3079, 0], ["Zn", "4d", 0, 0.5, 0.25]], "relaxed_in": "r²SCAN", "starting_structure": "a calculated one from the Alexandria database"}, "ground_state": {"method": "r²SCAN", "program": "our DFT code", "energy_above_hull_meV_per_atom": 114, "magnetic_order": "none"}, "notes_on_the_results": {"notes": ["Within 1.5 eV of the Fermi level the density of states, per eV and atom and averaged over about 0.1 eV, is highest (2.71) at −0.65 eV. It stays above half of that from −2.53 to −0.33 eV, which reaches beyond those 1.5 eV. Within 1.5 eV of the Fermi level it is lowest (0.37) at +1.25 eV."]}, "run_times": {"this_property": ["Our DFT code, r²SCAN single point with density of states (7 atoms, 9×9×9 k-mesh, 17×17×17 k-mesh for the density of states): 30 s on 16 vCPUs (Intel Xeon)."]}}